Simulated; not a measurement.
{"formula": "CuMnInTe3", "space_group": "Cm", "property": "surface energy and band edges", "of": {"face": "(0 0 1)", "terminations": ["Cu, with Te at 0.43 Å beneath it as cut", "Te, with Mn at 0.67 Å beneath it as cut"]}, "method": {"name": "r²SCAN+rVV10 on a slab", "program": "dft"}, "notes": ["The cut breaks 6.2 Cu–Te (2.56 Å) and 3.1 Mn–Te (2.74 Å) bonds per nm², for the two new faces together.", "The slab's two sides differ, so its energy and stress are their means, and any pair of numbers is in the order of the terminations.", "The slab is bare and stoichiometric. A learned potential (PET-OMat) chose its cut.", "The values leave out spin–orbit coupling.", "The remaining notes are on the crystal's structure and ground state.", "Without a U, the gap in r²SCAN+rVV10 of a compound with moments on an open d shell can be several times too narrow.", "r²SCAN+rVV10 can choose the wrong magnetic order, or give one to a crystal that really has none."], "caution": "Some of these results are doubtful; see the notes after them.", "structure": {"cell": {"a": 14.604, "b": 4.397, "c": 6.221, "beta": 115.18}, "sites": [["Cu", "2a", 0, 0, 0], ["Mn", "2a", 0.3388, 0, 0.3271], ["In", "2a", 0.6647, 0, 0.6404], ["Te", "2a", 0.161, 0, 0.924], ["Te", "2a", 0.4959, 0, 0.2074], ["Te", "2a", 0.8464, 0, 0.5891]], "relaxed_in": "r²SCAN+rVV10", "starting_structure": "a calculated one from the Materials Project", "slab": {"atoms": 36, "thickness_A": 16.9, "surface_cell": {"a": 7.62, "b": 8.79, "gamma": 106.7}}}, "values": {"mean_surface_energy_J_per_m2": null, "ionisation_energy_eV": null, "electron_affinity_eV": null}, "ground_state": {"method": "r²SCAN+rVV10", "program": "dft", "energy_above_hull_meV_per_atom": 24, "magnetic_order": "antiferromagnetic"}, "notes_on_the_results": {"notes": ["As cut, the slab has an electric field inside, from a polar cut or from charge that passes between its sides, and it wasn't relaxed. Another termination of this face needn't have one. Such a field tilts a slab's levels, and makes its energy depend on its thickness. So its figures are unreliable, and none is given as a value."], "on_the_method": {"known_error": "None applies, since it gives no value."}}, "run_times": {"this_property": ["The learned potential PET-OMat, first guess at the structure, which DFT may not use (12 atoms): 6 s on 4 vCPUs (AMD EPYC).", "The learned potential PET-OMat, screening and relaxations of candidate slabs, 5 runs (at most 96 atoms): from 27 s (1 face) to 5.8 min (15 faces) on 16 vCPUs, summing to 9.9 min.", "r²SCAN+rVV10 relaxation in a fixed cell, 2 runs (3 k-points, spin-polarised, cell with vacuum): 3.5 min (60 atoms, 7 steps) and 8.0 min (96 atoms, 6 steps) on 16 vCPUs (Intel Xeon).", "r²SCAN+rVV10 single point, 30 runs (spin-polarised): from 14 s (12 atoms, 44 k-points) to 39 min (60 atoms, 35 k-points, cell with vacuum) on 16 vCPUs, summing to 2.7 h.", "r²SCAN+rVV10 single point with band energies, 2 runs (spin-polarised): 9 s (12 atoms, 24 k-points, bands at 1 k-point) and 14 min (96 atoms, 4 k-points, bands at 11 k-points, cell with vacuum) on 16 vCPUs (Intel Xeon).", "HSE06 single point with band energies (12 atoms, 24 k-points, bands at 5 k-points, spin-polarised): 85 s on 16 vCPUs (Intel Xeon).", "HSE06 single point (60 atoms, 2 k-points, spin-polarised, cell with vacuum): 7.9 min on 16 vCPUs (Intel Xeon).", "Together these used 54 vCPU-hours.", "These runs were for 9 cuts of its faces together."]}}